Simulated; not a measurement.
{"formula": "V12MnSn3", "space_group": "Pmmm", "property": "Mössbauer parameters", "of": {"nucleus": "119Sn"}, "method": {"name": "r²SCAN", "program": "dft", "known_error": "In our tests its isomer shifts missed 27 measured ones by 0.12 mm/s on average, and its splittings were typically a quarter off, and too large for tin(II)."}, "notes": ["The parameters are for atoms at rest. Velocities are for the γ ray of 23.87 keV. The splitting has the sign of eQVzz, for the excited level's tabulated quadrupole moment Q of −132 mb (Stone, IAEA, INDC(NDS)-0833, 2021). A site's number counts its element's sites in the structure's order.", "The hyperfine field rests on the calculated magnetic order, leaves out its orbital and dipolar parts, and isn't given as a value. At Sb in Pd₂MnSb it was 15% too large (Phys. Rev. C 13, OSTI 7362589).", "The isomer shift is against CaSnO₃ or SnO₂, from the density at the nucleus by a straight line that is fitted to the measured shifts of 27 sites. How well it ranks similar crystals hasn't been tested.", "Spin–orbit coupling is left out, which can move the gradients at and beside Sn. In our tests it moved some heavy elements' by next to nothing, and Bi's in Bi₂Se₃ by over half.", "The gradients are those of the magnetic state, whose order, uneven filling of the orbitals or slight distortion can give a site a gradient or an asymmetry that the structure's symmetry forbids.", "Where the asymmetry is near 1, the signs and Vzz's axis say little.", "The remaining notes are on the crystal's structure and ground state.", "r²SCAN can give a metal moments that are too large, or that the real one lacks, and can choose the wrong order."], "caution": "The crystal's structure or ground state is in some doubt; see the notes after the results.", "values": {"sites": {"Sn1": {"isomer_shift_mm_per_s": 1.43, "quadrupole_splitting_mm_per_s": -0.32, "Vzz_1e21_V_per_m2": 3.91, "asymmetry": 0.09, "Vzz_axis": "along c", "contact_hyperfine_field_T": null}, "Sn2": {"isomer_shift_mm_per_s": 1.46, "quadrupole_splitting_mm_per_s": 0.13, "Vzz_1e21_V_per_m2": 1.36, "asymmetry": 1.0, "contact_hyperfine_field_T": null}}, "mean_isomer_shift_mm_per_s": 1.45}, "structure": {"cell": {"a": 4.905, "b": 4.871, "c": 9.761}, "sites": [["V", "2m", 0, 0.2619, 0], ["V", "2n", 0, 0.2475, 0.5], ["V", "2s", 0.5, 0, 0.1143], ["V", "2s", 0.5, 0, 0.3696], ["V", "4x", 0.2623, 0.5, 0.238], ["Mn", "1f", 0.5, 0.5, 0], ["Sn", "1h", 0.5, 0.5, 0.5], ["Sn", "2q", 0, 0, 0.249]], "relaxed_in": "r²SCAN", "starting_structure": "a guess, made by putting other elements into a known structure and scaling its cell"}, "ground_state": {"method": "r²SCAN", "program": "dft", "energy_above_hull_meV_per_atom": 53, "magnetic_order": "antiferromagnetic", "kind_of_order_is_decided_in_this_method": false}, "notes_on_the_results": {"notes": ["At Sn1 the calculation gives a contact hyperfine field of zero.", "At Sn2 the asymmetry is so near 1 that the quadrupole splitting and Vzz have no sign.", "At Sn2 the calculation gives a contact hyperfine field of size 6.1 T.", "By Löwdin's projections, Sn1's valence shell holds 1.33 s and 3.39 p electrons, of which the p orbital along the axis of Vzz holds 1.12 electrons, and the two across it 1.14 each on average; Sn2's valence shell holds 1.32 s and 3.38 p electrons, of which the p orbital along the axis of Vzz holds 1.13 electrons, and the two across it 1.13 each on average. These counts move charge from anions to cations, so they compare only between sites with like neighbours, and to about 0.03 electron. In our tests an imbalance of under 0.2 electron followed the gradient poorly. In a few test crystals an s electron was worth about +3.6 mm/s of shift, and a p electron −0.4.", "The remaining notes are on the crystal's structure and ground state.", "The magnetic order is undecided, since the lowest states are too close to rank with confidence."]}, "run_times": {"this_property": ["r²SCAN single point with electric field gradients, 2 runs (32 atoms, spin-polarised): 2.5 min (140 k-points) and 3.2 min (224 k-points) on 16 vCPUs (Intel Xeon).", "r²SCAN single point (32 atoms, 196 k-points, spin-polarised): 4.7 min on 16 vCPUs (Intel Xeon).", "Together these used 2.8 vCPU-hours."]}}